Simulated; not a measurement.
{"title": "Diffusion of Zr through NiAl, by Al vacancies", "series": ["Guests in NiAl, on the Al site", "Zr in intermetallic compounds, on a host atom's site"], "method": "Plane-wave PAW DFT in our DFT code, in a neutral periodic cell of the ideal crystal, of fixed size, at 0 K, with no zero-point energy or spin–orbit coupling. The learned potential PET-OMat-S 1.0 proposed starting structures, and gives none of the values. r²SCAN relaxed them with quicker settings: a 2×2×2 k-mesh, a smearing of 0.2 eV, coarser grids, larger cores for a host's late metals, and plane waves that fade out around 390 eV. r²SCAN's energies are single points at those structures, on a 6×6×6 mesh (interpolated from a coarser one) with that cutoff at 510 eV and a search for lower electronic and magnetic states, and are extrapolated from a smearing of 0.1 eV to none. PBEsol, RPBE and optB86b-vdW gave single points on the coarse mesh, with spin only where r²SCAN has moments and with those structures stretched to each one's own lattice, and take r²SCAN's correction for the mesh.", "search": "The potential found 10 forms and tried 91 paths between them. r²SCAN then made 16 relaxations, screened the saddles that could matter by single points, and made 3 climbing-image elastic bands, from bent starts. No saddle's vibrations were calculated. The search allows one vacancy, within 5.2 Å of the guest, and at most one host atom on a wrong site, so it leaves out clusters of vacancies. This is diffusion through the perfect lattice, while in a real film grain boundaries are often much faster.", "definitions": "The migration barrier is the highest saddle of the lowest path found on which the guest can travel without end, over the defect's lowest form. The pair has to travel as a whole, so the vacancy must also get round the guest, or leave it and come back. A binding energy is positive where the two attract. The activation energies are the highest saddle over the lone guest on its site, with and without the cost of making the vacancy, and hold at low temperature while few guests are paired. But where a vacancy costs less than the binding energy, most guests on these sites are paired in equilibrium, so the one with equilibrium vacancies counts from the pair, and equals the migration barrier. Clusters aren't allowed for. A guest that prefers another sort of site has to pay that difference too. A removed host atom goes to a reservoir at either of two limits. Each is where the host meets that pure element (face-centred cubic Ni; face-centred cubic Al) or, if that comes first, where the other element's vacancies cost nothing. Each method has its own limits, which are named as in r²SCAN. These are outer bounds, which ignore antisites, the host's other compounds and any that the guest would form. A relaxation volume is by how much the defect would swell a free crystal, and directions are on the conventional cell's three axes.", "known_errors": "Against measurements, the main method's activation energies with equilibrium vacancies, taken at a pure element's chemical potential or midway between the two and not at these records' narrower limits, were 51% off on average (2.25 eV, and at worst 101% too high, for Mo in MoSi₂) for 10 cases in TiC, ZrC, NbC, NiAl, MoSi₂, TiSi₂, CoSi₂ and TiN, and 9 were too high. That misses our mark for the values. The other functionals erred alike. The cell's size and the search's limits explain a part. The rest, which wasn't tested, is probably that real samples are off stoichiometry, and diffuse by clusters of defects or along boundaries. So diffusion in a real film may be many decades faster. The barrier wasn't checked apart from the other terms. In tests, a final mesh 1.6 times as dense moved 9 barriers by 0.01 eV on average (0.4% of their size, and 0.03 eV at most), and 21 vacancies' formation energies by 0.03 eV on average (1.4% of their size, and 0.13 eV at most). Cells of twice the size moved 14 barriers by 0.09 eV on average (3.0% of their size, and 0.39 eV at most), and 12 vacancies' formation energies by 0.07 eV on average (2.3% of their size, and 0.29 eV at most). VASP in our DFT code's place moved 7 barriers by 0.01 eV on average (0.3% of their size, and 0.02 eV at most), and 4 vacancies' formation energies by 0.01 eV on average (0.3% of their size, and 0.02 eV at most). The search can miss a lower path or form. Of 53 routes that a test searched again, twice as hard and with other potentials, 4 ended with a saddle or a resting form over 0.1 eV lower, and 2 with one that much higher, by up to 23% of the barrier. Binding energies are less sure in proportion. The denser mesh moved 7 of them by 0.03 eV on average (9% of their size, and 0.06 eV at most), and the larger cells moved 10 by 0.04 eV (10%, and 0.14 eV at most).", "doubts": ["Some of these results are doubtful; see the notes after them."], "host": {"name": "NiAl", "structure": "CsCl type", "space_group": "Pm-3m (221)", "r²SCAN lattice constants, Å": [2.864, 2.864, 2.864], "r²SCAN bulk modulus, GPa": 176, "supercell": "108 sites, at least 12.15 Å from their images", "formation energy, eV per atom": {"r²SCAN": -0.67, "PBEsol": -0.67, "RPBE": -0.64, "optB86b-vdW": -0.66}, "r²SCAN mean Bader charges, e": {"Ni": -1.94, "Al": 1.94}, "r²SCAN chemical potentials, in eV from the pure elements'": {"Ni-rich": {"Ni": 0.0, "Al": -1.35}, "Al-rich (where Ni vacancies cost nothing)": {"Ni": -1.06, "Al": -0.29}}}, "values": {"migration barrier, eV": {"r²SCAN": 2.31, "PBEsol": 2.19, "RPBE": 1.91, "optB86b-vdW": 1.99}, "vacancy's formation energy, eV": {"against pure Al": {"r²SCAN": 2.3, "PBEsol": 2.22, "RPBE": 2.09, "optB86b-vdW": 2.13}, "Ni-rich": {"r²SCAN": 0.96, "PBEsol": 0.88, "RPBE": 0.81, "optB86b-vdW": 0.82}, "Al-rich (where Ni vacancies cost nothing)": {"r²SCAN": 2.01, "PBEsol": 2.0, "RPBE": 1.86, "optB86b-vdW": 1.88}}, "activation energy with equilibrium vacancies, eV": {"Ni-rich": {"r²SCAN": 2.69, "PBEsol": 2.55, "RPBE": 2.24, "optB86b-vdW": 2.3}, "Al-rich (where Ni vacancies cost nothing)": {"r²SCAN": 3.75, "PBEsol": 3.66, "RPBE": 3.28, "optB86b-vdW": 3.37}}, "the lone vacancy": "It rebuilds itself, which gains 0.47 eV in r²SCAN with the quicker settings. Empty or shared site: Ni. An atom of Ni stands on a site of Al.", "binding energy of the lowest pair, eV": {"r²SCAN": 0.57, "PBEsol": 0.52, "RPBE": 0.48, "optB86b-vdW": 0.51}, "activation energy at a fixed concentration of vacancies, eV": {"r²SCAN": 1.73, "PBEsol": 1.67, "RPBE": 1.43, "optB86b-vdW": 1.49}, "the path's highest hop that moves the guest": {"in which": "the guest moves 2.26 Å", "its top over the lowest pair, eV": {"r²SCAN": 1.09, "PBEsol": 1.14, "RPBE": 0.97, "optB86b-vdW": 1.04}}, "directions": "That barrier is for travel in all three dimensions.", "agreement": "r²SCAN, PBEsol, RPBE and optB86b-vdW put the migration barrier from 1.91 to 2.31 eV, a spread of 17% of r²SCAN's value."}, "rates": {"about": "Each is log₁₀ of a rate in s⁻¹, as ν exp(−E/kT) with that functional's energy. ν is 5.8 THz, the frequency in a sine-shaped well of the limiting hop's r²SCAN height, length and mass. That leaves out the entropy and the number of equivalent hops, which can add two or more decades, and an error of 0.1 eV is 0.75 decades at 400 °C.", "one pair's passages over the highest saddle": {"100 °C": {"r²SCAN": -18.4, "PBEsol": -16.8, "RPBE": -13.0, "optB86b-vdW": -14.2}, "400 °C": {"r²SCAN": -4.5, "PBEsol": -3.6, "RPBE": -1.5, "optB86b-vdW": -2.2}, "800 °C": {"r²SCAN": 1.9, "PBEsol": 2.5, "RPBE": 3.8, "optB86b-vdW": 3.4}}}, "the lowest form, in r²SCAN": {"form": "The guest is on a site of Al, 0.33 Å from its centre. Empty or shared site: Ni (2.2 Å from the guest). An atom of Ni (2.6 Å from the guest) stands on a site of Al.", "guest's nearest atoms' distances, Å": {"Ni": [2.51, 2.51, 2.55, 2.57, 2.62, 2.67, 2.68, 2.72], "Al": [2.89, 2.89, 3.0, 3.0, 3.15]}, "guest's Bader charge, e": 1.53, "guest's Bader volume, Å³": 12.8, "guest's moment, μB": 0.0, "relaxation volume, Å³": 2.4, "atoms around the guest (x y z from it, Å)": "Ni 1.66 -1.49 1.15; Ni -1.49 1.66 1.15; Ni 0.08 0.08 2.55; Ni 1.62 1.62 1.16; Ni -1.37 -1.37 -1.77; Ni 1.53 -1.37 -1.72; Ni -1.37 1.53 -1.72; Ni 1.51 1.51 -1.69; Al 0.10 -2.87 -0.32; Al -2.87 0.10 -0.32; Al 2.98 0.09 -0.29; Al 0.08 2.99 -0.29; Al 0.09 0.09 -3.14"}, "the highest saddle, in r²SCAN": {"on a hop in which": "an atom of Al moves 2.82 Å", "that atom's nearest atoms' distances, Å": {"Ni": [2.28, 2.28, 2.3, 2.31]}, "guest's nearest atoms' distances, Å": {"Ni": [2.52, 2.52, 2.56, 2.56, 2.6, 2.6, 2.61, 2.61], "Al": [2.88, 2.93, 2.95, 2.95, 3.0, 3.03]}, "guest's Bader charge, e": 1.5, "guest's Bader volume, Å³": 12.2, "guest's moment, μB": 0.0, "relaxation volume, Å³": 10.0, "atoms around the guest (x y z from it, Å)": "Ni -1.34 1.51 -1.52; Ni -1.34 1.51 1.52; Ni -1.17 -1.49 -1.72; Ni -1.19 -1.49 1.71; Ni 1.57 -1.45 1.48; Ni 1.57 -1.45 -1.48; Ni 1.58 1.49 1.45; Ni 1.58 1.49 -1.45; Al 0.06 -2.88 0.00; Al 0.12 2.93 0.00; Al 0.16 0.05 2.95; Al 0.16 0.06 -2.95; Al 3.00 0.01 0.00; Al -2.72 -1.34 -0.02"}, "path": {"about": "Energies here are r²SCAN's with the quicker settings, over form A, which is the lowest with the final ones. These hops can be repeated without end, and each round advances the guest by 1.65 Å along [1 -1 -1] on average.", "forms": {"A": {"energy, eV": 0.0, "form": "The guest is on a site of Al, 0.33 Å from its centre. Empty or shared site: Ni (2.2 Å from the guest). An atom of Ni (2.6 Å from the guest) stands on a site of Al."}, "B": {"energy, eV": 0.8, "form": "The guest is on a site of Al, 0.3 Å from its centre. Empty site: Al (2.6 Å from the guest)."}, "C": {"energy, eV": 1.0, "form": "The guest is on a site of Al, 0.03 Å from its centre. Empty site: Al (4.0 Å from the guest)."}}, "hops": [{"from": "A", "to": "B", "in which": "an atom of Ni moves 2.63 Å", "top, eV": 1.63}, {"from": "B", "to": "C", "in which": "an atom of Al moves 2.82 Å", "top, eV": 2.31}, {"from": "C", "to": "B", "in which": "an atom of Al moves 2.82 Å", "top, eV": 2.31}, {"from": "B", "to": "B", "in which": "the guest moves 2.26 Å", "top, eV": 1.08}, {"from": "B", "to": "A", "in which": "an atom of Ni moves 2.63 Å", "top, eV": 1.63}]}, "notes_on_the_results": {"doubts": ["A host atom's hop limits the path, and atoms can take wrong sites well under its top. Cycles with two host atoms on wrong sites weren't tried, so the barrier is an upper bound."]}, "run_times": ["r²SCAN relaxation of the perfect supercell, in our DFT code (108 atoms): 32 s on 16 vCPUs (AMD EPYC).", "r²SCAN single points at the full cutoff, on the fine mesh with a search for lower electronic states, and on the coarse mesh, in our DFT code, 6 runs (107 to 108 atoms): 934 to 3,782 s each on 16 vCPUs (AMD EPYC, Intel Xeon).", "single points in PBEsol, RPBE, optB86b-vdW, in our DFT code, 4 runs (107 to 108 atoms): 93 to 400 s each on 8 vCPUs (AMD EPYC).", "relaxations of a reference crystal or molecule in each functional, in our DFT code, 8 runs (1 to 2 atoms): 6 to 23 s each on 8 vCPUs (AMD EPYC, Intel Xeon).", "a search for forms and paths with the learned potential PET-OMat-S 1.0, which only proposes structures (107 atoms): 775 s on 8 vCPUs (Intel Xeon).", "a stretch of the search for the lowest path, which is many r²SCAN relaxations and elastic bands, in our DFT code (107 atoms): 674 s on 16 vCPUs (AMD EPYC).", "a search for single sites' forms with the learned potential PET-OMat-S 1.0, which only proposes structures, 2 runs (107 to 108 atoms): 34 to 195 s each on 4 vCPUs (AMD EPYC, Intel Xeon).", "r²SCAN relaxations of one site, in our DFT code, 2 runs (107 to 108 atoms): 45 to 54 s each on 8 vCPUs (AMD EPYC)."]}